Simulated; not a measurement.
{"formula": "PdSnTe4", "space_group": "P2/m", "property": "band gap", "method": {"name": "HSE06, without phonons or spin–orbit coupling, but for the values that name the coupling", "program": "dft", "known_error": "In our tests HSE06 closed several narrow gaps, of up to 0.3 eV, and an optical one of 0.75 eV. A zero can also be false where the real crystal has a lower symmetry."}, "notes": ["The calculation keeps the crystal's symmetry, so it could miss a gap that needs orbitals or charges to order, or atoms to pair."], "structure": {"cell": {"a": 5.469, "b": 4.167, "c": 7.209, "beta": 89.47}, "sites": [["Pd", "1a", 0, 0, 0], ["Sn", "1f", 0, 0.5, 0.5], ["Te", "2m", 0.2979, 0, 0.6892], ["Te", "2n", 0.2654, 0.5, 0.1424]], "relaxed_in": "r²SCAN+rVV10", "starting_structure": "a calculated one from the Alexandria database"}, "values": {"band_gap_eV": 0.0, "band_gap_with_spin_orbit_eV": 0.0}, "ground_state": {"method": "r²SCAN+rVV10", "program": "dft", "energy_above_hull_meV_per_atom": 23, "band_gap_eV": 0.0, "band_gap_with_spin_orbit_eV": 0.0, "magnetic_order": "none"}, "notes_on_the_results": {"notes": ["When HSE06 is made self-consistent with spin–orbit coupling, there is still no gap."]}, "run_times": {"this_property": ["HSE06 single point with band energies (6 atoms, 96 k-points, bands at 11 k-points): 24 s on 16 vCPUs (AMD EPYC).", "HSE06 single point (6 atoms, 96 k-points): 18 s on 16 vCPUs (AMD EPYC).", "r²SCAN+SOC single point with band energies (6 atoms, 168 k-points, with a search for the band edges over many further k-points): 21 s on 16 vCPUs (AMD EPYC).", "HSE06+SOC single point with band energies (6 atoms, 96 k-points, bands at 4 k-points): 3.0 min on 16 vCPUs (AMD EPYC).", "r²SCAN single point, 2 runs (6 atoms): 7 s (60 k-points) and 29 s (540 k-points) on 4 vCPUs (AMD EPYC).", "r²SCAN single point with band energies (6 atoms, 280 k-points, bands at 388 k-points): 11 s on 16 vCPUs (AMD EPYC).", "Together these used 70 vCPU-minutes."]}}